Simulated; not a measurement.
{"formula": "Ba3Y2O6", "space_group": "Pbam", "property": "elastic stiffness", "method": {"name": "r²SCAN, from the stresses under strains of about 1% with the atoms relaxed, at 0 K", "program": "dft", "known_error": "In our tests of r²SCAN on semiconductors and insulators without moments, the bulk modulus was typically 6% from the measured one (167 crystals), and the shear modulus 4%, mostly too high (57)."}, "notes": ["The constants are the independent ones, in Voigt's notation, with x along a and y in the plane of a and b.", "The first three moduli are a polycrystal's, as Hill's means of Reuss's and Voigt's bounds, and they give the sound speeds and the Debye temperature. The hydrostatic bulk modulus is a single crystal's, in the limit of zero pressure. The minimum conductivity is Cahill's estimate of what vibrations alone would carry in the same solid fully disordered, at high temperature, and isn't the crystal's.", "An elastically stable crystal can still have unstable vibrations.", "The remaining notes are on the crystal's structure and ground state.", "The gap in r²SCAN is typically 20 to 30% too narrow, by our tests."], "structure": {"cell": {"a": 12.378, "b": 17.961, "c": 3.543}, "sites": [["Ba", "4g", 0.1087, 0.1537, 0], ["Ba", "4g", 0.1322, 0.5528, 0], ["Ba", "4g", 0.146, 0.7667, 0], ["Y", "4h", 0.1184, 0.361, 0.5], ["Y", "4h", 0.1276, 0.9588, 0.5], ["O", "2a", 0, 0, 0], ["O", "2d", 0, 0.5, 0.5], ["O", "4g", 0.0163, 0.3393, 0], ["O", "4g", 0.2486, 0.4161, 0], ["O", "4h", 0.0528, 0.8483, 0.5], ["O", "4h", 0.1994, 0.2575, 0.5], ["O", "4h", 0.21, 0.0665, 0.5]], "relaxed_in": "r²SCAN", "starting_structure": "a calculated one from the Alexandria database"}, "values": {"bulk_modulus_GPa": 81.9, "shear_modulus_GPa": 36.5, "young_modulus_GPa": 95.3, "poisson_ratio": 0.31, "elastically_stable": true, "elastic_constants_GPa": {"C11": 177, "C12": 57.8, "C13": 46.1, "C22": 108, "C23": 44.3, "C33": 173, "C44": 23.7, "C55": 29.9, "C66": 36.4}, "density_g_per_cm3": 5.78, "hydrostatic_bulk_modulus_GPa": 80.0, "bulk_modulus_bounds_GPa": [80.0, 83.8], "shear_modulus_bounds_GPa": [34.3, 38.6], "universal_anisotropy_index": 0.68, "bulk_over_shear_modulus": 2.25, "young_moduli_along_x_y_z_GPa": [143, 84.0, 151], "linear_compressibilities_along_x_y_z_per_TPa": [2.66, 6.41, 3.44], "longitudinal_sound_speed_km_per_s": 4.75, "transverse_sound_speed_km_per_s": 2.51, "mean_sound_speed_km_per_s": 2.81, "debye_temperature_K": 319, "minimum_lattice_thermal_conductivity_W_per_m_K": 0.79}, "ground_state": {"method": "r²SCAN", "program": "dft", "energy_above_hull_meV_per_atom": 94, "magnetic_order": "none"}, "notes_on_the_results": {"notes": ["The remaining notes are on the crystal's structure and ground state.", "Another structure of this formula, one from the Materials Project in space group I4/mmm, lies 45 meV per atom below the crystal."]}, "run_times": {"this_property": ["r²SCAN relaxation in a fixed cell for the elastic constants, 7 runs (44 atoms, 28 k-points): from 13 s (3 steps) to 87 s (7 steps) on 16 vCPUs, summing to 5.7 min."]}}